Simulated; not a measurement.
{"formula": "Ba3MnRu2O9", "space_group": "P-3m1", "property": "magnetic ground state among collinear orders", "method": {"name": "r²SCAN+U (U = 1.7 eV on Mn)", "program": "dft", "known_error": "On oxides and halides with a U in our tests, it told rightly whether a magnet has a net moment or is an antiferromagnet in 158 of 184, missed measured ordered moments by 0.3 μB on average, and gave an order to 10 of 11 that really have none. Its competing phases and elements may have used any of our builds. Put on one zero, their energies agreed within 0.13 meV per atom in nine of ten, but about one magnetic run in fifty ended in another state."}, "notes": ["The moments are spins alone, and a site's is that within a sphere whose radius is about 0.4 of its atom's shortest bond. That holds only a third to three quarters of a 4d or 5d ion's spin.", "A label such as O2 counts that element's sites, in the structure's order."], "caution": "Some of these results are doubtful; see the notes after them.", "values": {"magnetic_order": "antiferromagnetic", "kind_of_order_is_decided_in_this_method": true, "net_moment_μB_per_formula_unit": 0.0, "site_moments_μB": {"Mn": [4.1, -4.1], "Ru": [1.35, -1.35], "O2": [0.15, -0.15]}, "list_of_orders": [{"order": "the ground state's order (spins opposed in all of the Mn–Ru pairs at 4.05 Å and all of the Ru–Ru pairs at 4.09 Å)", "energy_meV_per_magnetic_atom": -113}, {"order": "spins opposed in half of the Mn–Ru pairs at 4.05 Å and all of the Ru–Ru pairs at 4.09 Å", "energy_meV_per_magnetic_atom": -103}, {"order": "spins opposed in 2/3 of the Mn–Ru pairs at 4.05 Å and 2/3 of the Ru–Ru pairs at 4.09 Å", "energy_meV_per_magnetic_atom": -95}, {"order": "parallel spins", "energy_meV_per_magnetic_atom": 0}]}, "structure": {"cell": {"a": 5.725, "c": 7.025}, "sites": [["Ba", "1a", 0, 0, 0], ["Ba", "2d", "1/3", "2/3", 0.3335], ["Mn", "1b", 0, 0, 0.5], ["Ru", "2d", "1/3", "2/3", 0.8316], ["O", "3e", 0.5, 0, 0], ["O", "6i", 0.1744, 0.8256, 0.6782]], "relaxed_in": "r²SCAN+U (U = 1.7 eV on Mn)", "starting_structure": "a calculated one from the Alexandria database"}, "ground_state": {"method": "r²SCAN+U", "program": "dft", "energy_above_hull_meV_per_atom": 0}, "notes_on_the_results": {"notes": ["By their coarse meshes of k-points, the list's energies can be several meV off.", "Spins are opposed in all of the Mn–Ru pairs at 4.04 Å and in all of the Ru–Ru pairs at 4.06 Å. The spins form alternating (001) layers, 2.4 Å apart. The pairs that O bridges at over 140° are Mn–O–Ru at 4.04 Å (178°), all opposed; and Ru–O–Ru at 4.06 Å (180°), all opposed.", "This is the lowest state found from ten collinear starts. The list's distances and energies, per Mn or Ru atom, are from rougher runs with fewer k-points, on the structure relaxed from parallel spins. With the two compared states relaxed and with the full k-points, this state lies 118 meV per Mn or Ru atom below parallel spins. Started afresh on this state's own structure, with no atom moved, parallel spins lie 123 meV per Mn or Ru atom above it. The list leaves out further states, from −81 up.", "The crystal has moments on Ru, which has no U, and in our tests on such compounds the gap in r²SCAN+U was typically a third of HSE06's.", "The ground state leaves out spin–orbit coupling, which is strong on Ru, and can change or remove the moments, and with them the order and any gap."]}}